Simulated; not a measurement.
{"material": "amorphous Hf₀.₉Si₀.₁O₁.₄₅N₀.₃₆ on SiGe", "family": "amorphous insulators on silicon, germanium and other cubic channels", "design": {"channel": "SiGe", "host": "Hf", "guest": "Si", "share": 0.1, "nitrogen": 0.2}, "what": "one periodic stack of amorphous Hf₀.₉Si₀.₁O₁.₄₅N₀.₃₆ and SiGe(001), with two interfaces", "formula": "Hf38Ge44N18O73Si48", "method": "A stack is periodic, with two abrupt interfaces on SiGe(001), and has no native oxide, interlayer, hydrogen or fixed charge. The insulator has just enough extra anions to take the electrons of the faces' cut bonds. The channel is an unstrained, ordered cell of eight atoms, and not a random alloy. The insulator was melted and quenched between the faces by the learned potential PET-MAD, with every mass set to 25 u, under restraints that keep the channel whole, its back bonds free of anions, the anions apart and the film unpolarised. Then r²SCAN relaxed it for up to about eight steps at one k-point, with the channel's inner planes held, and lined up the two sides by the potentials at their atoms. The insulator's edges are medians over 6 cells of the glass alone, which PET-MAD quenched and r²SCAN relaxed. They are from PBE0 with 1/ε∞ of exact exchange, in one snapshot of PET-MAD's zero-point and 300 K vibrations. The channel's edges are HSE06's at r²SCAN's lattice, with the valence edge raised as spin–orbit coupling raises r²SCAN's. The code is our DFT code, but for the channel's lattice and spin–orbit shift and the glass's ε∞, which are VASP's.", "check_against_measurements": {"summary": "This method failed its check, against internal photoemission from one group on 12 channels and photoemission from seven groups on silicon. Between channels, a change in the insulator's conduction edge over the channel's valence edge was 0.68 eV off (root mean square), where 0.5 was allowed and predicting no change gives 0.70. A change of insulator was 0.69 eV off for electrons, against 0.64, and 0.87 for holes, against 0.92. Without silica, both were about twice as far off as predicting no change. Against internal photoemission, the conduction edges of insulators other than silica lay 0.5 eV too low on silicon, on average, and 0.5 eV too high on germanium. Barriers for holes were 0.7 eV too high on average, and Al₂O₃'s and HfO₂'s on silicon 0.9 to 2.3 eV too high. Nine of the alloy channels weren't compared, SiGe among them. The channel's gap, which the barrier for electrons subtracts, is unchecked, as are the density, the permittivity and the bonds.", "properties": {}}, "caveats": ["The potential feels no long-range field, and it sets where the ions near the interface end up, and so the interface's dipole. Melting eight pairs again in r²SCAN moved their mean barriers by up to 0.7 eV, and the standard errors leave that out.", "A stack has a gap if r²SCAN gives it over 0.3 eV at its one k-point. The others are averaged in, and the mean is unsound if they are the majority.", "By our own rule, a cell is partly crystallised if its cations' strongest Bragg peak is over half a perfect crystal's. Glassy ones have 0.15 to 0.4 of it, and some lie between.", "The hybrid's gaps of these glasses can miss those of real films by about 2 eV either way. Silica's is 9.9 eV against a measured 8.9 (Afanas'ev and Stesmans, 2000)."], "this_stack": {"electron_barrier_ev": 1.713, "hole_barrier_ev": 2.348, "r2scan_gap_at_one_k_point_ev": 1.167}, "mean_of_all_stacks": {"electron_barrier_ev": 1.6, "hole_barrier_ev": 2.46, "percent_with_a_gap": 90.0}, "partly_crystallised": false, "strongest_bragg_peak_of_the_cations": 0.226, "mean_atom_of_the_channel_faces": {"bonds_to_insulator_anions": 2.0, "bonds_to_insulator_cations": 0.062, "bonds_along_the_face": 0.0, "share_with_under_four_bonds": 0.0}, "largest_force_left_ev_angstrom": 0.616, "quench_ps": 13.8, "structure_from_learned_potential": {"lattice_angstrom": [[11.106, 0.0, 0.0], [0.0, 11.106, 0.0], [0.0, 0.0, 30.175]], "sites_fractional": [["Si", 0.0089, 0.9564, 0.4711], ["Ge", 0.266, 0.2799, 0.4543], ["Si", 0.0116, 0.5097, 0.4618], ["Ge", 0.2399, 0.7218, 0.4665], ["Si", 0.5172, 0.0088, 0.4664], ["Ge", 0.747, 0.2321, 0.4503], ["Si", 0.4999, 0.4732, 0.4547], ["Ge", 0.7581, 0.7872, 0.4744], ["Si", 0.119, 0.3862, 0.4112], ["Ge", 0.3889, 0.1246, 0.4157], ["Si", 0.1272, 0.862, 0.4167], ["Ge", 0.3857, 0.6207, 0.4158], ["Si", 0.6277, 0.3713, 0.4074], ["Ge", 0.906, 0.1091, 0.4182], ["Si", 0.6256, 0.8816, 0.4178], ["Ge", 0.8709, 0.6346, 0.4223], ["Si", 0.0049, 0.2488, 0.3687], ["Ge", 0.2483, 0.0007, 0.3715], ["Si", 0.9997, 0.7461, 0.3705], ["Ge", 0.2503, 0.5066, 0.3674], ["Si", 0.5017, 0.2475, 0.3659], ["Ge", 0.754, 0.0025, 0.3705], ["Si", 0.5069, 0.7533, 0.3707], ["Ge", 0.7537, 0.5091, 0.3694], ["Si", 0.1223, 0.125, 0.3221], ["Ge", 0.3778, 0.375, 0.3221], ["Si", 0.1223, 0.625, 0.3221], ["Ge", 0.3778, 0.875, 0.3221], ["Si", 0.6223, 0.125, 0.3221], ["Ge", 0.8778, 0.375, 0.3221], ["Si", 0.6223, 0.625, 0.3221], ["Ge", 0.8778, 0.875, 0.3221], ["Si", 0.0027, 0.0, 0.276], ["Ge", 0.2472, 0.25, 0.276], ["Si", 0.0027, 0.5, 0.276], ["Ge", 0.2472, 0.75, 0.276], ["Si", 0.5027, 0.0, 0.276], ["Ge", 0.7472, 0.25, 0.276], ["Si", 0.5027, 0.5, 0.276], ["Ge", 0.7472, 0.75, 0.276], ["Si", 0.1223, 0.375, 0.23], ["Ge", 0.3778, 0.125, 0.23], ["Si", 0.1223, 0.875, 0.23], ["Ge", 0.3778, 0.625, 0.23], ["Si", 0.6223, 0.375, 0.23], ["Ge", 0.8778, 0.125, 0.23], ["Si", 0.6223, 0.875, 0.23], ["Ge", 0.8778, 0.625, 0.23], ["Si", 0.0027, 0.25, 0.184], ["Ge", 0.2472, 0.0, 0.184], ["Si", 0.0027, 0.75, 0.184], ["Ge", 0.2472, 0.5, 0.184], ["Si", 0.5027, 0.25, 0.184], ["Ge", 0.7472, 0.0, 0.184], ["Si", 0.5027, 0.75, 0.184], ["Ge", 0.7472, 0.5, 0.184], ["Si", 0.1223, 0.125, 0.138], ["Ge", 0.3778, 0.375, 0.138], ["Si", 0.1223, 0.625, 0.138], ["Ge", 0.3778, 0.875, 0.138], ["Si", 0.6223, 0.125, 0.138], ["Ge", 0.8778, 0.375, 0.138], ["Si", 0.6223, 0.625, 0.138], ["Ge", 0.8778, 0.875, 0.138], ["Si", 0.0011, 0.0028, 0.0926], ["Ge", 0.2537, 0.2439, 0.0941], ["Si", 0.0031, 0.5016, 0.0927], ["Ge", 0.2454, 0.7502, 0.0909], ["Si", 0.5047, 0.9989, 0.092], ["Ge", 0.7476, 0.2498, 0.091], ["Si", 0.5029, 0.5001, 0.0935], ["Ge", 0.7469, 0.7516, 0.091], ["Si", 0.1296, 0.3734, 0.0523], ["Ge", 0.3786, 0.1171, 0.0469], ["Si", 0.1187, 0.8787, 0.0467], ["Ge", 0.3863, 0.6302, 0.0481], ["Si", 0.6161, 0.3721, 0.0472], ["Ge", 0.8862, 0.1334, 0.0455], ["Si", 0.6198, 0.8785, 0.0442], ["Ge", 0.8874, 0.6319, 0.0467], ["Si", 0.041, 0.2346, 0.0038], ["Ge", 0.242, 0.0021, 0.9985], ["Si", 0.9779, 0.7807, 0.9985], ["Ge", 0.2703, 0.4831, 0.0066], ["Si", 0.4765, 0.2634, 0.0014], ["Ge", 0.7685, 0.9941, 0.0011], ["Si", 0.5196, 0.7337, 0.998], ["Ge", 0.7338, 0.5204, 0.008], ["Hf", 0.8841, 0.339, 0.5581], ["Hf", 0.755, 0.0694, 0.631], ["Hf", 0.1347, 0.2784, 0.7327], ["O", 0.8752, 0.03, 0.8648], ["N", 0.7727, 0.1536, 0.7818], ["O", 0.6872, 0.8676, 0.6299], ["O", 0.3547, 0.5474, 0.6496], ["O", 0.9906, 0.1594, 0.7492], ["O", 0.4879, 0.48, 0.5739], ["O", 0.3627, 0.9254, 0.8471], ["N", 0.7034, 0.8735, 0.8308], ["N", 0.0919, 0.9852, 0.5172], ["N", 0.3241, 0.0024, 0.674], ["Hf", 0.3046, 0.0483, 0.7984], ["Hf", 0.3886, 0.3687, 0.6724], ["Hf", 0.647, 0.014, 0.7838], ["Hf", 0.3629, 0.4643, 0.7993], ["O", 0.2712, 0.7566, 0.5237], ["O", 0.5145, 0.7035, 0.5844], ["O", 0.1309, 0.1258, 0.9923], ["Hf", 0.681, 0.4777, 0.9021], ["N", 0.757, 0.4907, 0.5837], ["Hf", 0.1385, 0.2709, 0.6213], ["O", 0.1276, 0.7201, 0.8239], ["Hf", 0.0582, 0.7042, 0.8874], ["O", 0.9398, 0.6185, 0.7885], ["O", 0.0956, 0.1733, 0.6747], ["O", 0.9858, 0.6768, 0.6584], ["Hf", 0.0777, 0.7906, 0.7626], ["O", 0.5718, 0.4101, 0.6635], ["O", 0.2302, 0.8832, 0.78], ["O", 0.3887, 0.9106, 0.5843], ["O", 0.4573, 0.1947, 0.6838], ["O", 0.8694, 0.8734, 0.9877], ["Hf", 0.1043, 0.4198, 0.9208], ["Hf", 0.6356, 0.6024, 0.5477], ["Si", 0.2309, 0.1654, 0.8726], ["O", 0.3997, 0.3823, 0.4778], ["O", 0.5741, 0.9811, 0.5188], ["O", 0.5856, 0.5387, 0.4905], ["O", 0.1382, 0.103, 0.8347], ["Hf", 0.7809, 0.6437, 0.8181], ["N", 0.231, 0.528, 0.9503], ["O", 0.1898, 0.4015, 0.7883], ["O", 0.6723, 0.6296, 0.7692], ["O", 0.7069, 0.6585, 0.8852], ["Hf", 0.6075, 0.5277, 0.7191], ["O", 0.4672, 0.0351, 0.7561], ["O", 0.0028, 0.2089, 0.5763], ["O", 0.5091, 0.3795, 0.8189], ["O", 0.0063, 0.3233, 0.9633], ["Hf", 0.5775, 0.8768, 0.5744], ["Hf", 0.8716, 0.5436, 0.6386], ["O", 0.9082, 0.783, 0.8625], ["N", 0.7243, 0.9212, 0.729], ["O", 0.182, 0.6567, 0.6041], ["N", 0.5156, 0.701, 0.7022], ["O", 0.5254, 0.2079, 0.9555], ["O", 0.5479, 0.2751, 0.5504], ["N", 0.4513, 0.7655, 0.9497], ["O", 0.3073, 0.5563, 0.8551], ["O", 0.2434, 0.7675, 0.8971], ["Hf", 0.6279, 0.3665, 0.603], ["O", 0.9296, 0.0127, 0.6437], ["O", 0.7363, 0.0554, 0.9488], ["N", 0.2729, 0.1608, 0.7451], ["O", 0.1799, 0.696, 0.7225], ["O", 0.1203, 0.6061, 0.4829], ["O", 0.1708, 0.0804, 0.6029], ["Hf", 0.3511, 0.915, 0.9152], ["Hf", 0.3487, 0.6367, 0.7115], ["O", 0.3714, 0.3605, 0.994], ["O", 0.7425, 0.619, 0.6786], ["O", 0.9572, 0.3034, 0.8335], ["Hf", 0.997, 0.0245, 0.5753], ["O", 0.8524, 0.399, 0.6732], ["O", 0.3831, 0.9405, 0.479], ["O", 0.0219, 0.4303, 0.6016], ["O", 0.4679, 0.7214, 0.8618], ["N", 0.0248, 0.5298, 0.8772], ["N", 0.5788, 0.0612, 0.6032], ["O", 0.6335, 0.6412, 0.9924], ["N", 0.9379, 0.9299, 0.7892], ["O", 0.6947, 0.381, 0.7526], ["O", 0.3656, 0.6448, 0.7804], ["O", 0.5137, 0.5004, 0.9193], ["O", 0.2, 0.3709, 0.6811], ["Hf", 0.0885, 0.545, 0.5501], ["N", 0.3248, 0.2777, 0.6124], ["O", 0.0303, 0.7298, 0.9529], ["Hf", 0.0215, 0.4588, 0.8103], ["Si", 0.0565, 0.7272, 0.6154], ["N", 0.421, 0.4666, 0.7316], ["Hf", 0.2814, 0.9553, 0.5311], ["Hf", 0.6039, 0.8066, 0.8842], ["O", 0.2556, 0.0681, 0.9115], ["Hf", 0.9519, 0.1311, 0.817], ["N", 0.696, 0.7648, 0.5301], ["Hf", 0.6686, 0.7861, 0.6879], ["Hf", 0.1426, 0.9944, 0.6627], ["Hf", 0.3742, 0.6071, 0.9139], ["Hf", 0.6215, 0.1308, 0.9078], ["O", 0.7899, 0.1476, 0.6907], ["O", 0.046, 0.9127, 0.7116], ["O", 0.0883, 0.8695, 0.6124], ["O", 0.1868, 0.2929, 0.89], ["Hf", 0.8353, 0.2927, 0.7269], ["O", 0.361, 0.1182, 0.5475], ["O", 0.5293, 0.967, 0.9091], ["O", 0.8853, 0.8864, 0.4845], ["N", 0.9697, 0.4485, 0.511], ["O", 0.7854, 0.2596, 0.5088], ["O", 0.7554, 0.4711, 0.837], ["Si", 0.3834, 0.0953, 0.7131], ["Hf", 0.6635, 0.1367, 0.5415], ["Hf", 0.3054, 0.7566, 0.8269], ["O", 0.9826, 0.3865, 0.7488], ["O", 0.6256, 0.1335, 0.4713], ["Hf", 0.356, 0.6085, 0.5883], ["O", 0.7775, 0.4677, 0.9557], ["N", 0.7543, 0.2366, 0.5983], ["Hf", 0.8894, 0.0077, 0.725], ["O", 0.6872, 0.2962, 0.8868], ["O", 0.3495, 0.1767, 0.8422], ["O", 0.2602, 0.4794, 0.5552], ["O", 0.2174, 0.2703, 0.5095], ["O", 0.599, 0.1274, 0.8387], ["Hf", 0.6668, 0.2984, 0.8176], ["Si", 0.8577, 0.9045, 0.8369], ["Hf", 0.3989, 0.0863, 0.6144], ["O", 0.8152, 0.0271, 0.5648], ["O", 0.9727, 0.6706, 0.5754], ["Hf", 0.3646, 0.3139, 0.5459]]}, "structure_after_r2scan": {"lattice_angstrom": [[11.106, 0.0, 0.0], [0.0, 11.106, 0.0], [0.0, 0.0, 30.175]], "sites_fractional": [["Si", 0.0026, 0.9571, 0.4677], ["Ge", 0.2541, 0.2884, 0.4573], ["Si", 0.0112, 0.5084, 0.4611], ["Ge", 0.2306, 0.7221, 0.4592], ["Si", 0.539, 0.9978, 0.4669], ["Ge", 0.7406, 0.2295, 0.45], ["Si", 0.4934, 0.4694, 0.4539], ["Ge", 0.7588, 0.7794, 0.475], ["Si", 0.1164, 0.3865, 0.4097], ["Ge", 0.35, 0.1219, 0.4172], ["Si", 0.1135, 0.8562, 0.4135], ["Ge", 0.3825, 0.6188, 0.4152], ["Si", 0.6234, 0.3673, 0.4076], ["Ge", 0.9002, 0.1102, 0.4184], ["Si", 0.6315, 0.872, 0.4161], ["Ge", 0.8663, 0.6288, 0.4229], ["Si", 0.0021, 0.2466, 0.3683], ["Ge", 0.2367, 0.9897, 0.3687], ["Si", 0.9904, 0.7393, 0.3684], ["Ge", 0.2505, 0.5047, 0.3663], ["Si", 0.497, 0.2374, 0.3682], ["Ge", 0.7533, 0.0013, 0.3694], ["Si", 0.504, 0.7508, 0.3699], ["Ge", 0.7498, 0.5048, 0.3688], ["Si", 0.1223, 0.125, 0.3221], ["Ge", 0.3778, 0.375, 0.3221], ["Si", 0.1223, 0.625, 0.3221], ["Ge", 0.3778, 0.875, 0.3221], ["Si", 0.6223, 0.125, 0.3221], ["Ge", 0.8778, 0.375, 0.3221], ["Si", 0.6223, 0.625, 0.3221], ["Ge", 0.8778, 0.875, 0.3221], ["Si", 0.0027, 0.0, 0.276], ["Ge", 0.2472, 0.25, 0.276], ["Si", 0.0027, 0.5, 0.276], ["Ge", 0.2472, 0.75, 0.276], ["Si", 0.5027, 0.0, 0.276], ["Ge", 0.7472, 0.25, 0.276], ["Si", 0.5027, 0.5, 0.276], ["Ge", 0.7472, 0.75, 0.276], ["Si", 0.1223, 0.375, 0.23], ["Ge", 0.3778, 0.125, 0.23], ["Si", 0.1223, 0.875, 0.23], ["Ge", 0.3778, 0.625, 0.23], ["Si", 0.6223, 0.375, 0.23], ["Ge", 0.8778, 0.125, 0.23], ["Si", 0.6223, 0.875, 0.23], ["Ge", 0.8778, 0.625, 0.23], ["Si", 0.0027, 0.25, 0.184], ["Ge", 0.2472, 0.0, 0.184], ["Si", 0.0027, 0.75, 0.184], ["Ge", 0.2472, 0.5, 0.184], ["Si", 0.5027, 0.25, 0.184], ["Ge", 0.7472, 0.0, 0.184], ["Si", 0.5027, 0.75, 0.184], ["Ge", 0.7472, 0.5, 0.184], ["Si", 0.1223, 0.125, 0.138], ["Ge", 0.3778, 0.375, 0.138], ["Si", 0.1223, 0.625, 0.138], ["Ge", 0.3778, 0.875, 0.138], ["Si", 0.6223, 0.125, 0.138], ["Ge", 0.8778, 0.375, 0.138], ["Si", 0.6223, 0.625, 0.138], ["Ge", 0.8778, 0.875, 0.138], ["Si", 0.0011, 0.002, 0.0924], ["Ge", 0.2526, 0.2456, 0.0937], ["Si", 0.0023, 0.5016, 0.0922], ["Ge", 0.2444, 0.7512, 0.0905], ["Si", 0.503, 0.0006, 0.0916], ["Ge", 0.7465, 0.2509, 0.0907], ["Si", 0.5015, 0.5013, 0.0925], ["Ge", 0.7465, 0.751, 0.0909], ["Si", 0.1267, 0.3723, 0.0506], ["Ge", 0.3759, 0.1187, 0.0456], ["Si", 0.1186, 0.8801, 0.0455], ["Ge", 0.3832, 0.6301, 0.0455], ["Si", 0.6151, 0.3734, 0.0455], ["Ge", 0.8842, 0.1323, 0.045], ["Si", 0.6184, 0.8773, 0.0438], ["Ge", 0.8858, 0.6307, 0.045], ["Si", 0.0381, 0.2319, 0.0027], ["Ge", 0.2396, 0.0032, 0.9972], ["Si", 0.9773, 0.7814, 0.9983], ["Ge", 0.2674, 0.4801, 0.0048], ["Si", 0.4737, 0.2665, 0.0003], ["Ge", 0.7686, 0.9894, 0.0014], ["Si", 0.5204, 0.7343, 0.9966], ["Ge", 0.7313, 0.5214, 0.0057], ["Hf", 0.8772, 0.3347, 0.5565], ["Hf", 0.7506, 0.0575, 0.6313], ["Hf", 0.122, 0.2774, 0.7335], ["O", 0.857, 0.0355, 0.8654], ["N", 0.762, 0.145, 0.7786], ["O", 0.6775, 0.8594, 0.6329], ["O", 0.3376, 0.5282, 0.6536], ["O", 0.9819, 0.16, 0.7508], ["O", 0.4866, 0.4728, 0.5773], ["O", 0.3556, 0.934, 0.8439], ["N", 0.6957, 0.8684, 0.8314], ["N", 0.0907, 0.99, 0.5121], ["N", 0.3079, 0.995, 0.6725], ["Hf", 0.2944, 0.054, 0.7972], ["Hf", 0.3719, 0.35, 0.6786], ["Hf", 0.6311, 0.0087, 0.7862], ["Hf", 0.3496, 0.4592, 0.8021], ["O", 0.2843, 0.7922, 0.5079], ["O", 0.5036, 0.6986, 0.5835], ["O", 0.1287, 0.1267, 0.9874], ["Hf", 0.6768, 0.4801, 0.8996], ["N", 0.752, 0.482, 0.5829], ["Hf", 0.1287, 0.2604, 0.6208], ["O", 0.1213, 0.7218, 0.8235], ["Hf", 0.0541, 0.7043, 0.8875], ["O", 0.9287, 0.6278, 0.7871], ["O", 0.0832, 0.1648, 0.6741], ["O", 0.9795, 0.668, 0.6526], ["Hf", 0.0661, 0.793, 0.7635], ["O", 0.554, 0.4004, 0.6656], ["O", 0.2167, 0.8903, 0.7789], ["O", 0.3781, 0.9124, 0.5799], ["O", 0.4542, 0.1764, 0.6795], ["O", 0.869, 0.8719, 0.9842], ["Hf", 0.0898, 0.4229, 0.9221], ["Hf", 0.6262, 0.5934, 0.5486], ["Si", 0.2199, 0.1751, 0.8707], ["O", 0.3947, 0.3757, 0.4762], ["O", 0.5671, 0.9667, 0.5185], ["O", 0.5777, 0.5293, 0.4913], ["O", 0.1263, 0.1093, 0.8331], ["Hf", 0.7664, 0.6537, 0.8149], ["N", 0.2237, 0.5275, 0.9483], ["O", 0.173, 0.4022, 0.7876], ["O", 0.6721, 0.6434, 0.7603], ["O", 0.7009, 0.6592, 0.8828], ["Hf", 0.5928, 0.5156, 0.7193], ["O", 0.4538, 0.0278, 0.7548], ["O", 0.9948, 0.2029, 0.573], ["O", 0.5042, 0.3836, 0.8179], ["O", 0.9943, 0.3167, 0.9619], ["Hf", 0.5713, 0.8684, 0.5763], ["Hf", 0.8586, 0.5356, 0.6394], ["O", 0.9047, 0.7875, 0.865], ["N", 0.709, 0.9188, 0.7308], ["O", 0.1823, 0.6594, 0.6003], ["N", 0.4956, 0.6944, 0.6987], ["O", 0.5249, 0.2102, 0.9543], ["O", 0.5466, 0.2755, 0.5524], ["N", 0.457, 0.7674, 0.9464], ["O", 0.3014, 0.5591, 0.8554], ["O", 0.2409, 0.7732, 0.8956], ["Hf", 0.6265, 0.3587, 0.6071], ["O", 0.9268, 0.0113, 0.6359], ["O", 0.7304, 0.0503, 0.949], ["N", 0.2738, 0.1714, 0.7409], ["O", 0.1662, 0.6998, 0.7218], ["O", 0.1213, 0.6036, 0.4819], ["O", 0.1655, 0.0753, 0.6004], ["Hf", 0.3458, 0.9232, 0.9145], ["Hf", 0.3328, 0.6298, 0.7135], ["O", 0.3678, 0.3601, 0.9887], ["O", 0.7247, 0.6099, 0.6744], ["O", 0.931, 0.3071, 0.829], ["Hf", 0.9856, 0.0207, 0.5712], ["O", 0.8282, 0.3867, 0.6701], ["O", 0.3889, 0.006, 0.4655], ["O", 0.0161, 0.4229, 0.5992], ["O", 0.463, 0.7284, 0.8591], ["N", 0.016, 0.5303, 0.8752], ["N", 0.5712, 0.0522, 0.6014], ["O", 0.6335, 0.6429, 0.9877], ["N", 0.928, 0.9299, 0.7919], ["O", 0.6845, 0.3761, 0.7513], ["O", 0.352, 0.6411, 0.7808], ["O", 0.5088, 0.5036, 0.9157], ["O", 0.1828, 0.3635, 0.68], ["Hf", 0.0875, 0.5344, 0.5499], ["N", 0.3163, 0.2732, 0.6133], ["O", 0.03, 0.7276, 0.9526], ["Hf", 0.0034, 0.4634, 0.809], ["Si", 0.0513, 0.7228, 0.6107], ["N", 0.4099, 0.4606, 0.7337], ["Hf", 0.2773, 0.9699, 0.527], ["Hf", 0.5938, 0.8023, 0.8887], ["O", 0.253, 0.0762, 0.9075], ["Hf", 0.9418, 0.1329, 0.8187], ["N", 0.6891, 0.7549, 0.5293], ["Hf", 0.6547, 0.7747, 0.6926], ["Hf", 0.1245, 0.9874, 0.6612], ["Hf", 0.3676, 0.6086, 0.9143], ["Hf", 0.6209, 0.131, 0.9083], ["O", 0.7892, 0.1407, 0.6886], ["O", 0.0239, 0.9121, 0.7108], ["O", 0.0787, 0.8653, 0.6086], ["O", 0.1678, 0.3001, 0.8874], ["Hf", 0.8261, 0.2856, 0.7269], ["O", 0.363, 0.1246, 0.5457], ["O", 0.5215, 0.9734, 0.9061], ["O", 0.8814, 0.8856, 0.4831], ["N", 0.9691, 0.4411, 0.5087], ["O", 0.7753, 0.255, 0.5077], ["O", 0.7441, 0.4796, 0.8323], ["Si", 0.3739, 0.0851, 0.711], ["Hf", 0.6535, 0.132, 0.5434], ["Hf", 0.2985, 0.762, 0.8265], ["O", 0.9689, 0.3906, 0.7449], ["O", 0.6098, 0.1306, 0.4691], ["Hf", 0.3547, 0.5953, 0.5954], ["O", 0.7754, 0.4714, 0.9524], ["N", 0.7482, 0.2257, 0.5967], ["Hf", 0.8713, 0.0046, 0.731], ["O", 0.6853, 0.2972, 0.8845], ["O", 0.3323, 0.1945, 0.8374], ["O", 0.2645, 0.483, 0.5541], ["O", 0.2109, 0.276, 0.5124], ["O", 0.5878, 0.13, 0.8374], ["Hf", 0.6583, 0.2969, 0.817], ["Si", 0.8468, 0.9049, 0.8398], ["Hf", 0.3894, 0.0811, 0.6144], ["O", 0.8038, 0.0186, 0.5613], ["O", 0.9768, 0.6688, 0.5682], ["Hf", 0.3649, 0.3154, 0.549]]}, "definitions": "The barrier for holes is the channel's valence edge less the insulator's, and that for electrons is the insulator's conduction edge less the channel's. By our own rule, the glass's valence edge passes over one filled level for every 20 anions, which in oxides usually puts it 0.2 to 0.7 eV under the highest, and with nitrogen can put it further. Its conduction edge passes over up to as many empty levels that are spread over fewer than ten atoms.", "run_times": ["r²SCAN and HSE06 on the channel's crystal in our DFT code (8 atoms): 40 s on 16 vCPUs (AMD EPYC).", "melt, quench and vibrations of the glass with PET-MAD, 6 runs (107 atoms): 871 to 2,624 s each on 4 vCPUs (AMD EPYC, Intel Xeon).", "r²SCAN relaxation of the glass in our DFT code, 6 runs (107 atoms): 244 to 1,054 s each on 16 vCPUs (AMD EPYC, Intel Xeon).", "levels of the glass in our DFT code, once with HSE06 and twice with dielectric-dependent PBE0, 6 runs (107 atoms): 476 to 722 s each on 16 vCPUs (AMD EPYC, Intel Xeon).", "melt and quench of the insulator on the channel with PET-MAD, 10 runs (221 atoms): 523 to 1,622 s each on 16 vCPUs (AMD EPYC, Intel Xeon).", "r²SCAN relaxation of the stack in our DFT code, 10 runs (221 atoms): 189 to 489 s each on 16 vCPUs (AMD EPYC)."]}